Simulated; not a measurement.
{"formula": "Cs3GaP2", "space_group": "P2_1/c", "property": "orbital make-up of the electronic states", "method": {"name": "r²SCAN+rVV10, with Löwdin's projections of the states", "program": "our DFT code", "known_error": "In our tests on 61 crystals, our DFT code and VASP agreed within 0.05 eV on a centre and 1 point on a share nine times in ten, but another choice of orbitals often changes a share by 10 to 60% of itself, and typically moves a centre by 0.1 eV, or by 0.3 for an early metal's d and 0.7 for a metal's p."}, "notes": ["Our DFT code projects the states on free atoms' orbitals, made orthogonal by Löwdin's method, and our own script averages over energy, so counts and shares are approximate.", "A shell's centre is the mean energy of the middle 80% of its filled states, over all its element's atoms, and its marks are the means around their 10% and 90% points. Its count includes its share of the bonds, so a formally empty shell has one too.", "Energies are from the valence-band top, and states are counted down to −17 eV. A shell may have gaps between its marks, so its centre is a mean and needn't be a level. Weight in a distant band can pull a mark far out, and the centre too.", "The shares of the highest filled and the lowest empty state are means over any states that are degenerate with them. Those within 0.3 eV can differ, since a flatter band nearby can outweigh that state.", "The empty d shell of Cs isn't projected on, so the other atoms' shares take in part of that weight.", "These states are calculated without spin–orbit coupling, which would split Cs 5p.", "The remaining notes are on the crystal's structure and ground state.", "The gap in r²SCAN+rVV10 is typically 20 to 30% too narrow, by our tests."], "caution": "Some of these results are doubtful; see the notes after them.", "structure": {"cell": {"a": 11.064, "b": 8.621, "c": 18.857, "beta": 99.03}, "sites": [["Cs", "4e", 0.0796, 0.0463, 0.2446], ["Cs", "4e", 0.1549, 0.5213, 0.9686], ["Cs", "4e", 0.2622, 0.0854, 0.9236], ["Cs", "4e", 0.29, 0.1255, 0.6613], ["Cs", "4e", 0.3582, 0.7367, 0.2917], ["Cs", "4e", 0.3787, 0.5699, 0.6127], ["Ga", "4e", 0.047, 0.6188, 0.5555], ["Ga", "4e", 0.4629, 0.0543, 0.4242], ["P", "4e", 0.0428, 0.1535, 0.0648], ["P", "4e", 0.1068, 0.7036, 0.1396], ["P", "4e", 0.4017, 0.1376, 0.3111], ["P", "4e", 0.4933, 0.7986, 0.4697]], "relaxed_in": "r²SCAN+rVV10", "starting_structure": "a measured one from the Crystallography Open Database"}, "values": {"filled_shells": {"Cs 5p": {"electrons_per_atom": 5.9, "centre_eV": -9.51, "lower_mark_eV": -10.2, "upper_mark_eV": -8.9}, "Ga 4s": {"electrons_per_atom": 1.1, "centre_eV": -6.73, "lower_mark_eV": -11.1, "upper_mark_eV": -4.1}, "Ga 4p": {"electrons_per_atom": 2.0, "centre_eV": null, "lower_mark_eV": null, "upper_mark_eV": -1.0}, "P 3p": {"electrons_per_atom": 4.3, "centre_eV": -1.32, "lower_mark_eV": -4.2, "upper_mark_eV": -0.3}}, "shares_within_0.3_eV_of_the_valence_band_top_percent": {"P 3p": 87, "Ga 4p": 1, "the rest": 12}, "shares_within_0.3_eV_of_the_conduction_band_bottom_percent": {"Ga 4p": 22, "P 3p": 8, "Ga 4s": 1, "the rest": 69}, "shares_of_the_highest_filled_state_percent": {"P 3p": 91, "Ga 4p": 1, "the rest": 8}, "shares_of_the_lowest_empty_state_percent": {"Ga 4p": 5, "P 3p": 2, "the rest": 94}}, "ground_state": {"method": "r²SCAN+rVV10", "program": "our DFT code", "energy_above_hull_meV_per_atom": 0, "magnetic_order": "none"}, "notes_on_the_results": {"notes": ["Part of Ga 4p lies far down, among the s bands, which pull its lower mark down to −10.1 eV, and can pull its centre too, which comes out at −4.33 eV, so neither is given as a value.", "The highest energy at which Cs 5p holds most of the states is −8.94 eV, and the next band begins 0.10 eV above that.", "The rest of the states lies in shells that aren't named, such as most elements' outer s, or in no orbital, as between the atoms. At the conduction-band bottom it is so large that the named shells are a poor description. Most metals' empty p shells aren't projected on, so their neighbours' counts and shares take in part of that weight."]}, "run_times": {"this_property": ["Our DFT code, r²SCAN+rVV10 single point with density of states (48 atoms, 3×3×3 k-mesh, 105-point k-mesh for the density of states): 5.0 min on 16 vCPUs (AMD EPYC)."]}}